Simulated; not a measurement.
{"formula": "Sr2AgIn", "space_group": "P2_1/m", "property": "optical response and colour of a metal", "method": {"name": "r²SCAN", "program": "dft", "known_error": "In our tests on 21 metals, its reflectance near 633 nm missed the measured one by 4 percentage points in the median, but by 19 to 28 in copper, TiN and AuAl₂, and in an earlier test by 38 in VN."}, "notes": ["The spectrum is that of independent particles, without local fields or spin–orbit coupling. The free electrons' damping isn't calculated, but taken as 0.1 eV. The transitions between bands are smeared by 0.1 eV, and their lifetimes, which would smooth peaks and dips, are left out.", "A reflectance is a flat surface's at normal incidence, and the colour is that of its mirror reflection in daylight. They and ε are means over polarisations. The film is free-standing and has that mean ε, and the sunlight is AM1.5G. The sphere is far smaller than the wavelength, and a value for a range is a mean over photon energy. The dip is the lowest clear local minimum from 390 to 750 nm, and its place is only rough.", "r²SCAN puts the filled d bands of Ag too high, so any transitions from them begin too low, in a true metal by some tenths of an eV.", "The lowest plasmon is taken as the first energy at which ε₁ rises through zero with an ε₂ under 2, or under 5 if that zero is sharp. The strongest peak of energy loss can lie far higher. Over 8 eV ε₁ often grazes zero, so the plasmon can be many eV wide, and another zero could have counted. Its energy hasn't been tested against measurement."], "structure": {"cell": {"a": 6.268, "b": 4.959, "c": 9.22, "beta": 106.51}, "sites": [["Sr", "2e", 0.2113, 0.25, 0.4324], ["Sr", "2e", 0.7148, 0.25, 0.9257], ["Ag", "2e", 0.1651, 0.25, 0.7814], ["In", "2e", 0.6529, 0.25, 0.2789]], "relaxed_in": "r²SCAN", "starting_structure": "a calculated one from the Alexandria database"}, "values": {"unscreened_plasma_energy_of_free_electrons_eV": 2.74, "least_unscreened_plasma_energy_over_polarisations_eV": 1.58, "polarisation_of_plasmon_and_onset": "in the direction in which the crystal conducts best", "lowest_plasmon_eV": 9.31, "interband_onset_eV": null, "reflectance_percent": {"450 nm": 41, "550 nm": 53, "633 nm": 61, "650 nm": 62}, "permittivity_at_633_nm": {"ε1": -5.8, "ε2": 10}, "dip_in_reflectance": {"wavelength_nm": 420, "reflectance_percent": 40}, "interband_ε2": {"0.5 eV": 61, "0.75 eV": 48, "1 eV": 29, "1.25 eV": 18, "1.5 eV": 15, "2 eV": 9.5, "3 eV": 6.1, "5 eV": 3.1}, "plasmonic_quality_−ε1/ε2_at_633_nm": 0.58, "colour_CIELAB": {"L*": 78, "a*": 3, "b*": 13, "C*": 13}, "sunlight_absorbed_by_an_opaque_piece_percent": 39, "daylight_through_a_10_nm_film_percent": 46, "width_of_hyperbolic_range_eV": 0.0, "absorption_of_a_small_sphere_in_water_um2_per_um3": {"400 to 700 nm": 38, "700 to 1350 nm": 6.7}, "mean_interband_ε2_from_800_to_2500_nm": 32}, "ground_state": {"method": "r²SCAN", "program": "dft", "energy_above_hull_meV_per_atom": 43, "magnetic_order": "none"}, "notes_on_the_results": {"notes": ["The free electrons' plasma energy is 2.74 eV (4.1 along b, 1.8 at 32° from c and 1.6 at 49° from a). The plasmon is given for light polarised in the direction in which the crystal conducts best. That polarisation's ε₁ first rises through zero at 2.69 eV, but with an ε₂ of 4.5 that is too damped to count as a plasmon. With such a loss a zero counts only if its width is under a fifth of its energy, and this one's width is more than that energy. The lowest zero that is sharp, or has little loss, is the plasmon at 9.31 eV.", "Up to 8 eV, the mean ε₂ of the transitions between bands has a local peak of 4.4 at 4.3 eV. For light polarised in the direction in which the crystal conducts best, the ε₂ of the transitions between bands is already over 1 at 0.3 eV, the lowest energy that is looked at, so no onset is given. A clear window, in which it stays under 1 just above the plasmon, is looked for only where the plasmon lies under 5 eV.", "At 633 nm, depending on the polarisation, the reflectance runs from 58 to 66%, a contrast of 8 points.", "Between 0.5 and 5 eV, a small sphere of it in water absorbs with its most prominent peak at 3.85 eV, where its cross-section for each volume is 87 μm² per μm³ and ε is −3.2 + 2.3i for the polarisation that absorbs most. The sphere's plasmon needs ε₁ near −3.5 and a small ε₂.", "From 4.71 eV to 5.96 eV, ε₁ is negative for one polarisation and positive for another, and that is the widest of several such stretches. But to count as hyperbolic it has to be larger in size than ε₂ in both, and no such range is 0.05 eV wide. Within that stretch it comes nearest at 5.52 eV, where ε is −0.77 + 2.7i along b and 0.71 + 2.5i at 28° from a."]}, "run_times": {"this_property": ["r²SCAN single point with independent-particle optics (8 atoms, 240 k-points, 120-point k-mesh for the optics, 148 bands, k·p interpolation between the k-points): 1.7 min on 4 vCPUs (AMD EPYC)."]}}